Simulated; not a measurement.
{"formula": "BaMgP", "space_group": "P4/nmm", "property": "orbital make-up of the electronic states", "method": {"name": "r²SCAN+rVV10, with Löwdin's projections of the states", "program": "our DFT code", "known_error": "In our tests on 61 crystals, our DFT code and VASP agreed within 0.05 eV on a centre and 1 point on a share nine times in ten, but another choice of orbitals often changes a share by 10 to 60% of itself, and typically moves a centre by 0.1 eV, or by 0.3 for an early metal's d and 0.7 for a metal's p."}, "notes": ["Our DFT code projects the states on free atoms' orbitals, made orthogonal by Löwdin's method, and our own script averages over energy, so counts and shares are approximate.", "A shell's centre is the mean energy of the middle 80% of its filled states, over all its element's atoms, and its marks are the means around their 10% and 90% points. Its count includes its share of the bonds, so a formally empty shell has one too.", "Energies are from the Fermi level, and states are counted down to −17 eV. A shell may have gaps between its marks, so its centre is a mean and needn't be a level. Weight in a distant band can pull a mark far out, and the centre too.", "Densities of states are of both spins, and are converged to about 5%, except beside narrow peaks and in dips. Those at the Fermi level are averaged over about 0.1 eV, so beside a steep edge they take in its tail.", "The rest of the states lies in shells that aren't named, such as most elements' outer s, or in no orbital, as between the atoms. Most metals' empty p shells aren't projected on, so their neighbours' counts and shares take in part of that weight.", "The empty d shell of Ba is projected on for the shares, and not for the counts.", "The d shell of Ba is wide enough to take in part of the neighbours' states, so its weight at the Fermi level can be too high.", "These states are calculated without spin–orbit coupling, which would split Ba 5p."], "values": {"filled_shells": {"Ba 5p": {"electrons_per_atom": 6.0, "centre_eV": -14.84, "lower_mark_eV": -15.1, "upper_mark_eV": -14.7}, "P 3p": {"electrons_per_atom": 5.0, "centre_eV": -3.63, "lower_mark_eV": -5.2, "upper_mark_eV": -2.6}}, "states_at_the_fermi_level_per_eV_per_atom": 0.31, "mean_states_per_eV_per_atom_in_ranges_from_the_fermi_level": {"−1.5 to 0 eV": 0.22, "−0.3 to 0 eV": 0.31, "0 to 0.3 eV": 0.45, "0 to 1.5 eV": 0.67}, "shares_at_the_fermi_level_percent": {"Ba 5d": 69, "P 3p": 3, "the rest": 28}, "states_at_the_fermi_level_per_eV_per_atom_of_its_element": {"Ba 5d": 0.65, "P 3p": 0.026}}, "structure": {"origin_choice": 2, "cell": {"a": 4.233, "c": 10.296}, "sites": [["Ba", "2c", 0.25, 0.25, 0.3078], ["Mg", "2a", 0.75, 0.25, 0], ["P", "2c", 0.25, 0.25, 0.8548]], "relaxed_in": "r²SCAN+rVV10", "starting_structure": "a calculated one from the Alexandria database"}, "ground_state": {"method": "r²SCAN+rVV10", "program": "our DFT code", "energy_above_hull_meV_per_atom": null, "magnetic_order": "antiferromagnetic"}, "notes_on_the_results": {"notes": ["Within 1.5 eV of the Fermi level the density of states, per eV and atom and averaged over about 0.1 eV, is highest (1.14) at +1.10 eV. It stays above half of that from +0.28 to +1.28 eV. Unaveraged, it is under 0.002, as in a gap or a very light band, from about −2.24 to −1.24 eV.", "The remaining notes are on the crystal's structure and ground state.", "The spin density's absolute value adds up to 0.36 μB per formula unit, and the moments within atomic spheres, without their signs, to 0.03. Before it's relaxed, this state lies 4.9 meV per atom below the one without spin, and 5.0 on a finer k-mesh. DFT often gives a metal weak moments that the real one lacks, so this one's may not be real.", "The energy above the hull has no value, since the competing phases weren't searched for spins that no one atom holds, which could lower them too. The crystal's state without spin lies at least 96 meV per atom above the hull, by our list of measured and predicted phases in the same method, and perhaps much more."]}, "run_times": {"this_property": ["Our DFT code, r²SCAN+rVV10 single point with density of states, 2 runs (6 atoms, 324 k-points, 1,792-point k-mesh for the density of states, spin-polarised): 2.9 to 3.3 min each on 4 vCPUs (Intel Xeon).", "Our DFT code, r²SCAN+rVV10 single point with density of states, 2 runs (6 atoms, 324 k-points, 1,792-point k-mesh for the density of states, spin-polarised): 77 to 83 s each on 16 vCPUs (Intel Xeon).", "Together these used 67 vCPU-minutes.", "Of these, the runs added for the analysis of the shells (methods run: r²SCAN+rVV10) used 34 vCPU-minutes.", "Of these, the runs added for the analysis of the Fermi level (methods run: r²SCAN+rVV10) used 34 vCPU-minutes.", "A calculation may also rest on runs that weren't added for it."]}}